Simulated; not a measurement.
{"formula": "Ni2MnSn", "space_group": "Fm-3m", "property": "relaxed structure and ground state", "method": {"name": "r²SCAN0", "program": "dft", "in_general": "The crystal is relaxed with density functional theory in a plane-wave PAW code, using r²SCAN0, a hybrid of r²SCAN with a quarter of exact exchange, with spin. DFT starts from a learned potential's guess (PET-MAD or PET-OMat) where that lies near the starting structure, and from the starting structure too where the guess goes far. A few collinear magnetic orders are tried wherever a moment survives, and the relaxation keeps the starting symmetry unless such an order lowers it. All this is at 0 K, for perfectly ordered crystals, without zero-point energy, spin–orbit coupling, a Hubbard U or long-range dispersion forces. Here r²SCAN relaxes each crystal first and searches its magnetic orders. r²SCAN0 then relaxes it again on a coarser k-mesh, and its energy is corrected to the usual mesh by the change that r²SCAN shows between the two. In HSE06, where we tested it, that leaves an error of about 2 meV per atom in an insulator, and up to 20 in a metal. Where both functionals give a crystal no moments and a gap of over 0.15 eV, and r²SCAN shows that the coarser mesh displaces its structure, that is corrected in the same way.", "caveats": ["Elemental Ni's magnetic order and energy are in doubt, since its d orbitals have several states. In our tests in HSE06, a ferromagnet of lower symmetry lay 0.05 eV per atom below the cubic one that was compared."]}, "notes": ["r²SCAN0 began from r²SCAN's result, and ran on a coarser k-mesh. Its energy is corrected to the usual mesh by the change that r²SCAN shows between the two, which in a metal leaves it uncertain by 5 to 20 meV per atom.", "Elemental Ni's magnetic order and energy are in doubt, since its d orbitals have several states. In our tests in HSE06, a ferromagnet of lower symmetry lay 0.05 eV per atom below the cubic one that was compared."], "caution": "Some of these results are doubtful; see the notes after them.", "values": {"volume_Å3_per_atom": 13.7, "density_g_per_cm3": 8.82, "formation_energy_eV_per_atom": -0.225, "band_gap_eV": 0.0, "magnetic_order": "ferromagnetic", "net_spin_moment_μB_per_formula_unit": 5.0, "largest_atomic_spin_moment_μB": 4.23}, "structure": {"cell": {"a": 6.03}, "sites": [["Ni", "8c", 0.25, 0.25, 0.25], ["Mn", "4a", 0, 0, 0], ["Sn", "4b", 0.5, 0.5, 0.5]], "relaxed_in": "r²SCAN0", "starting_structure": "a measured one from the Crystallography Open Database", "before_relaxation": {"space_group": "Fm-3m", "cell": {"a": 6.06}, "sites": [["Ni", "8c", 0.25, 0.25, 0.25], ["Mn", "4a", 0, 0, 0], ["Sn", "4b", 0.5, 0.5, 0.5]]}}, "measured": ["Measured at an unlisted temperature: a = 6.060 Å (Physica Status Solidi, Sectio A: Applied Research 76, K117, 1983; COD 1537755). The relaxed volume is 1.5% smaller."], "notes_on_the_results": {"notes": ["Relaxed Ni₂MnSn: space group Fm-3m, 4 atoms in the primitive cell, 13.70 Å³ per atom, 8.82 g/cm³", "Neighbours: Ni has 4 Sn at 2.61 Å, 4 Mn at 2.61 Å and 6 Ni at 3.01 Å. Mn has 8 Ni at 2.61 Å and 6 Sn at 3.01 Å. Sn has 8 Ni at 2.61 Å and 6 Mn at 3.01 Å.", "Formation energy: −0.225 eV per atom, from fcc Ni (space group Fm-3m, antiferromagnetic in the lowest state that our search found in r²SCAN0, unlike the real metal), antiferromagnetic δ-Mn (space group Im-3m, not its usual form) and grey Sn (space group Fd-3m).", "Magnetism: ferromagnetic, with a net moment of 5.00 μB per formula unit (μ₀M = 1.064 T). The moments within atomic spheres, whose radii are about 0.4 of each atom's shortest bond and so grow with it, are Ni 0.42, Mn 4.23 μB. r²SCAN searched the magnetic orders from five collinear starts, and its best with opposed spins was then relaxed in r²SCAN0 too. In r²SCAN0 that lies 24 meV per Mn above parallel spins, give or take 80 on these k-meshes, which is too little to rank them. In r²SCAN itself, the best order with opposed spins lies 83 meV per Mn above parallel spins.", "The d or f electrons can settle in several states. Started with a U on them, they end 6 meV per atom lower than from the usual start, before r²SCAN0 moves any atom, and that state is given. The U itself isn't in the result. In a metal so small a difference may come from the coarse k-mesh, so the other state may be the lower. In a magnetic alloy or element, r²SCAN0 has several states of the d orbitals, and one of lower symmetry may lie below this one. In our tests in HSE06 one did in four of eight such metals, by 0.04 to 0.21 eV per atom. Opposed spins can themselves lower the symmetry and reach such a state, so the difference between the two orders may be off by as much.", "r²SCAN had relaxed the crystal to 13.63 Å³ per atom.", "Band gap (r²SCAN0): none, so it is a metal."], "on_the_method": {"caveats": ["The U itself isn't in the result. In a metal so small a difference may come from the coarse k-mesh, so the other state may be the lower. In a magnetic alloy or element, r²SCAN0 has several states of the d orbitals, and one of lower symmetry may lie below this one. In our tests in HSE06 one did in four of eight such metals, by 0.04 to 0.21 eV per atom. Opposed spins can themselves lower the symmetry and reach such a state, so the difference between the two orders may be off by as much."]}}, "run_times": {"this_calculation": ["r²SCAN single point, 11 runs (spin-polarised): from 3 s (4 atoms, 6×6×6 k-mesh) to 17 s (8 atoms, 864 k-points) on 4 vCPUs (AMD EPYC), summing to 88 s.", "r²SCAN single point (16 atoms, 432 k-points, spin-polarised): 13 s on 16 vCPUs (AMD EPYC).", "r²SCAN relaxation (4 atoms, 9×9×9 k-mesh, spin-polarised, 5 steps): 4 s on 4 vCPUs (AMD EPYC).", "r²SCAN relaxation, 3 runs (spin-polarised): from 7 s (8 atoms, 392 k-points, 5 steps) to 15 s (4 atoms, 16×16×16 k-mesh, 4 steps) on 16 vCPUs, summing to 31 s.", "r²SCAN0 single point, 4 runs (spin-polarised): from 73 s (4 atoms, 8×8×8 k-mesh) to 10 min (8 atoms, 256 k-points) on 16 vCPUs (AMD EPYC), summing to 23 min.", "r²SCAN0 relaxation, 2 runs (spin-polarised): 4.5 min (4 atoms, 8×8×8 k-mesh, 3 steps) and 28 min (8 atoms, 256 k-points, 9 steps) on 16 vCPUs.", "Together these used 15 vCPU-hours."]}}